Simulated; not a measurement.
{"formula": "C8H12N2S4", "space_group": "P2_1/c", "property": "band gap", "method": {"name": "HSE06, without phonons or spin–orbit coupling, but for the values that name the coupling", "program": "dft", "known_error": "In our tests on crystals of molecules or rare-gas atoms, HSE06's gap was 2 to 4.6 eV narrower than our G₀W₀'s and 3.8 narrower than one measured band gap, though 0.3 above one edge of absorption."}, "notes": ["Coordinates of k are in the reciprocal axes of the conventional cell."], "structure": {"cell": {"a": 5.539, "b": 9.918, "c": 10.036, "beta": 96.53}, "sites": [["C", "4e", -0.0098, 0.2017, 0.3712], ["C", "4e", 0.0184, 0.7233, 0.2813], ["C", "4e", 0.2722, 0.0614, 0.2461], ["C", "4e", 0.4379, 0.5591, 0.5296], ["H", "4e", 0.0088, 0.2045, 0.9279], ["H", "4e", 0.0524, 0.1769, 0.6963], ["H", "4e", 0.167, 0.6458, 0.102], ["H", "4e", 0.206, 0.7192, 0.3279], ["H", "4e", 0.2424, 0.5577, 0.4996], ["H", "4e", 0.5147, 0.6547, 0.501], ["N", "4e", 0.1265, 0.122, 0.159], ["S", "4e", 0.2615, 0.1006, 0.4182], ["S", "4e", 0.4861, 0.5591, 0.7115]], "relaxed_in": "r²SCAN+rVV10", "starting_structure": "a measured one from the Crystallography Open Database"}, "values": {"band_gap_eV": 4.85, "gap_type": "direct", "valence_top_at": "zone-boundary point k = (0.5, 0, 0)", "conduction_bottom_at": "zone-boundary point k = (0.5, 0, 0)", "least_direct_gap_eV": 4.85, "band_gap_with_spin_orbit_eV": 4.85}, "ground_state": {"method": "r²SCAN+rVV10", "program": "dft", "energy_above_hull_meV_per_atom": 189, "band_gap_eV": 3.92, "magnetic_order": "none"}, "notes_on_the_results": {"notes": ["The conduction bands are as low at a point near k = (0.41, 0, −0.16), to within 0.01 eV.", "Spin–orbit coupling doesn't change the gap in r²SCAN on this structure, and so is taken not to change HSE06's.", "The remaining notes are on the crystal's structure and ground state.", "Its volume ends 7% smaller than in the measured structure from which it began. The calculation leaves out thermal and zero-point expansion."]}, "run_times": {"this_property": ["HSE06 single point with band energies (52 atoms, 12 k-points, bands at 7 k-points): 21 s on 16 vCPUs (AMD EPYC).", "r²SCAN single point, 2 runs (52 atoms): 6 s (20 k-points) and 12 s (72 k-points) on 16 vCPUs (AMD EPYC).", "r²SCAN single point with band energies, 2 runs (52 atoms, 20 k-points): 5 s (bands at 15 k-points) and 15 s (bands at 55 k-points) on 16 vCPUs (AMD EPYC).", "r²SCAN+SOC single point with band energies (52 atoms, 20 k-points, with a search for the band edges over many further k-points): 20 s on 16 vCPUs (AMD EPYC).", "Together these used 21 vCPU-minutes.", "Of these, the runs added for a study of the band edges with spin–orbit coupling (methods run: r²SCAN, r²SCAN+SOC) used 15 vCPU-minutes.", "A calculation may also rest on runs that weren't added for it."]}}